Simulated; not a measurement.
{"formula": "Ti5ZnSb3", "space_group": "P6_3/mcm", "property": "electric field gradients and quadrupole couplings", "method": {"name": "r²SCAN", "program": "dft", "known_error": "In our tests on 74 crystals, 83 quadrupole couplings of various elements lay typically 10% from the measured ones, and within 25% four times in five, though small ones can be far off."}, "notes": ["The gradients are for atoms at rest. Vzz is the tensor's principal value of largest size. A coupling is the size of eQVzz/h, for the isotope's tabulated quadrupole moment Q (Stone, IAEA, INDC(NDS)-0833, 2021). A site's number counts its element's sites in the structure's order.", "Spin–orbit coupling is left out, which can move the gradients at and beside Sb. In our tests it moved some heavy elements' by next to nothing, and Bi's in Bi₂Se₃ by over half."], "caution": "Some of these results are doubtful; see the notes after them.", "structure": {"cell": {"a": 8.168, "c": 5.508}, "sites": [["Ti", "4d", "1/3", "2/3", 0], ["Ti", "6g", 0.2705, 0, 0.25], ["Zn", "2b", 0, 0, 0], ["Sb", "6g", 0.6162, 0, 0.25]], "relaxed_in": "r²SCAN", "starting_structure": "a guess, made by putting other elements into another crystal's structure, and relaxing or resizing it with learned potentials"}, "values": {"sites": {"Ti1": {"Vzz_1e21_V_per_m2": -3.09, "asymmetry": 0.0, "isotope": "49Ti", "quadrupole_coupling_size_MHz": 18.5, "highest_NQR_line_MHz": 3.96}, "Ti2": {"Vzz_1e21_V_per_m2": -1.5, "asymmetry": 0.16, "isotope": "49Ti", "quadrupole_coupling_size_MHz": 8.99, "highest_NQR_line_MHz": 1.92}, "Zn": {"Vzz_1e21_V_per_m2": -1.88, "asymmetry": 0.0, "isotope": "67Zn", "quadrupole_coupling_size_MHz": 5.56, "highest_NQR_line_MHz": 1.67}, "Sb": {"Vzz_1e21_V_per_m2": -6.84, "asymmetry": 0.7, "Vzz_axis": "at right angles to c", "isotope": "121Sb", "quadrupole_coupling_size_MHz": 89.8, "highest_NQR_line_MHz": 25.0}}}, "ground_state": {"method": "r²SCAN", "program": "dft", "energy_above_hull_meV_per_atom": 0, "magnetic_order": "none"}, "notes_on_the_results": {"notes": ["By Löwdin's projections, Sb's p orbital along the axis of Vzz holds 1.31 electrons, and the two across it 1.26 each on average. These counts move charge from anions to cations, so they compare only between sites with like neighbours, and to about 0.03 electron. In our tests an imbalance of under 0.2 electron followed the gradient poorly.", "At Ti1, Ti2 and Zn, a coarser mesh of k-points may change the gradient by up to a quarter, or by 0.04 × 10²¹ V/m² where it is small."]}, "run_times": {"this_property": ["r²SCAN single point with electric field gradients (18 atoms, 768 k-points): 11 s on 16 vCPUs (AMD EPYC).", "r²SCAN single point with electric field gradients (18 atoms, 324 k-points): 48 s on 4 vCPUs (Intel Xeon).", "r²SCAN single point (18 atoms, 324 k-points): 64 s on 4 vCPUs (Intel Xeon).", "Together these used 10 vCPU-minutes."]}}